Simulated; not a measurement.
{"formula": "La2O2(O2)", "space_group": "Amm2", "property": "second-order optical susceptibility", "method": {"name": "r²SCAN perturbation theory to third order, for the electrons at low frequency with the ions held", "program": "The DFT code, with our own scripts for the figures over directions", "known_error": "In our tests on 17 crystals with gaps over 1.5 eV in r²SCAN, a main entry was typically 15% from the one measured with infrared light and at worst 3 times it, in NaNO₂, and small entries were far rougher."}, "notes": ["The response has local fields but no excitons, and keeps r²SCAN's own gap, which is about 3.1 eV on its k-mesh, though a mesh can miss the band edges.", "d is half of χ⁽²⁾, in Voigt's notation with x, y and z along a, b and c. Symmetry, and Kleinman's at low frequency, gives the entries that aren't listed, and all change sign in the inverted crystal.", "A powder's d is Kurtz and Perry's root mean square over orientations, which ignores phase matching. The largest d is a size, without its sign.", "Miller's ratio is the powder's d over the cube of the mean linear susceptibility.", "The remaining notes are on the crystal's structure and ground state.", "The gap in r²SCAN is typically 20 to 30% too narrow, by our tests."], "structure": {"cell": {"a": 4.305, "b": 3.748, "c": 11.523}, "sites": [["La", "2a", 0, 0, 0], ["La", "2b", 0.5, 0, 0.2851], ["O", "2a", 0, 0, 0.3729], ["O", "2b", 0.5, 0, 0.9111], ["O", "4c", 0.1735, 0, 0.6491]], "relaxed_in": "r²SCAN", "starting_structure": "a calculated one from the Alexandria database"}, "values": {"powder_d_pm_per_V": 2.31, "largest_d_with_pump_and_harmonic_polarised_alike_pm_per_V": 3.42, "light_polarised_for_that_d": "at θ = 52° from z and φ = 90° from x", "d_pm_per_V": {"d32": 2.79, "d31": -2.56, "d33": 0.97}, "refractive_indices_for_light_polarised": {"along a": 2.072, "along b": 2.042, "along c": 1.95}, "miller_ratio_pm_per_V": 0.078}, "ground_state": {"method": "r²SCAN", "program": "dft", "energy_above_hull_meV_per_atom": 69, "magnetic_order": "none"}, "notes_on_the_results": {"notes": ["The remaining notes are on the crystal's structure and ground state.", "The crystal lies 69 meV per atom above another structure of this formula, one built by analogy with a form of NdO₂, in space group C2/m."]}, "run_times": {"this_property": ["r²SCAN DFPT Raman tensors and χ⁽²⁾ with their ground state (6 atoms, 36 k-points, 144-point k-mesh for the density and further k-points of its own for the field's response): 81 s on 16 vCPUs (Intel Xeon)."]}}